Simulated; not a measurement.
{"formula": "SrHf(AsO4)2", "space_group": "P-3", "property": "band gap under pressure", "method": {"name": "r²SCAN, from cells of slightly less and more volume with the shape and atoms relaxed, at 0 K", "program": "dft", "known_error": "In our tests of r²SCAN on nine mostly stiff crystals without moments, the gap's dE/d ln V was on average 1.0 eV from the measured one and its dE/dP 7 meV per GPa, though a soft crystal's error per GPa can be many times that."}, "notes": ["The slopes leave out spin–orbit coupling, which can change them.", "The remaining notes are on the crystal's structure and ground state.", "The gap in r²SCAN is typically 20 to 30% too narrow, by our tests."], "values": {"gap_slope_with_pressure_meV_per_GPa": null, "gap_slope_with_log_volume_eV": null, "least_direct_gap_slope_with_log_volume_eV": null, "hydrostatic_bulk_modulus_GPa": null}, "structure": {"cell": {"a": 5.425, "c": 7.068}, "sites": [["Sr", "1a", 0, 0, 0], ["Hf", "1b", 0, 0, 0.5], ["As", "2d", "1/3", "2/3", 0.2293], ["O", "2d", "1/3", "2/3", 0.9962], ["O", "6g", 0.1313, 0.3327, 0.314]], "relaxed_in": "r²SCAN", "starting_structure": "a calculated one from the Alexandria database"}, "ground_state": {"method": "r²SCAN", "program": "dft", "energy_above_hull_meV_per_atom": 40, "band_gap_eV": 4.64, "band_gap_with_spin_orbit_eV": 4.63, "magnetic_order": "none"}, "notes_on_the_results": {"notes": ["Under pressure the cell's shape doesn't follow smoothly, so the numbers that follow may be far off, and don't count as results. With 2% less and more volume (steps of 0.02 in ln V), and the shape and atoms relaxed, the pressure changes by +0.93 and −0.78 GPa, which is a bulk modulus of 42.8 GPa. Each 1% of volume changes a by 0.34% and c by 0.32%. The r²SCAN gap changes by +87 meV when squeezed and by −106 meV when stretched. Those make no single slope. The squeezed side alone gives a dE/d ln V of −4.37 eV and the stretched side −5.30, and neither counts as a result. The least direct gap changes by +83 meV when squeezed and by −102 meV when stretched. Those make no single slope. The squeezed side alone gives a dE/d ln V of −4.15 eV and the stretched side −5.08, and neither counts as a result."]}, "run_times": {"this_property": ["r²SCAN relaxation in a fixed cell, 7 runs (12 atoms, 294 k-points): from 7 s (3 steps) to 41 s (11 steps) on 16 vCPUs, summing to 1.9 min.", "r²SCAN single point with band energies, 3 runs (12 atoms, 72 k-points): from 12 s (bands at 40 k-points) to 13 s (bands at 50 k-points) on 4 vCPUs (Intel Xeon), summing to 37 s.", "Together these used 34 vCPU-minutes."]}}